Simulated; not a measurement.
{"formula": "Li2Pt(OH)6", "space_group": "P2_1/c", "property": "band gap", "method": {"name": "HSE06, without phonons or spin–orbit coupling, but for the values that name the coupling", "program": "dft", "known_error": "We have no test on such crystals, and in our tests on nine compounds of Pd, Pt or Ir without moments, none an oxide, fluoride or chloride, HSE06 missed the measured gap by 0.3 eV on average, either way."}, "notes": ["If this gap lies between the filled and the empty d levels of Pt, excitations within that shell can absorb light far below it.", "The change that spin–orbit coupling makes to the gap is from HSE06 made self-consistent with it.", "Coordinates of k are in the reciprocal axes of the conventional cell."], "structure": {"cell": {"a": 5.061, "b": 5.336, "c": 9.85, "beta": 113.94}, "sites": [["Li", "4e", 0.4419, 0.2392, 0.8449], ["Pt", "2a", 0, 0, 0], ["O", "4e", 0.0833, 0.2513, 0.3693], ["O", "4e", 0.2375, 0.736, 0.9534], ["O", "4e", 0.383, 0.0916, 0.1639], ["H", "4e", 0.0657, 0.7391, 0.7313], ["H", "4e", 0.1409, 0.5723, 0.9334], ["H", "4e", 0.492, 0.181, 0.1164]], "relaxed_in": "r²SCAN", "starting_structure": "a guess, made by putting other elements into another crystal's structure, and relaxing or resizing it with learned potentials"}, "values": {"band_gap_eV": 4.56, "gap_type": "indirect", "valence_top_at": "zone-boundary point k = (0, 0.5, 0.5)", "conduction_bottom_at": "zone-boundary point k = (0.5, 0.5, −0.5)", "least_direct_gap_eV": 4.59, "least_direct_gap_at": "zone-boundary point k = (0.5, 0.5, −0.5)", "band_gap_with_spin_orbit_eV": 4.54, "gap_type_with_spin_orbit": "direct, or nearly so", "least_direct_gap_with_spin_orbit_eV": 4.54}, "ground_state": {"method": "r²SCAN", "program": "dft", "energy_above_hull_meV_per_atom": 0, "band_gap_eV": 3.07, "band_gap_with_spin_orbit_eV": 3.04, "magnetic_order": "none"}, "run_times": {"this_property": ["HSE06 single point with band energies, 2 runs (30 atoms): 15 s (18 k-points, bands at 2 k-points) and 25 s (24 k-points, bands at 5 k-points) on 16 vCPUs (Intel Xeon).", "HSE06+SOC single point with band energies (30 atoms, 18 k-points, bands at 2 k-points): 2.6 min on 16 vCPUs (Intel Xeon).", "Together these used 53 vCPU-minutes."]}}